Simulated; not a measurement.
{"formula": "La2WO6", "space_group": "P2_12_12_1", "property": "point defect", "of": {"defect": "interstitial H"}, "method": {"name": "DD-RSH-CAM supercell at one k-point, with the atoms held where r²SCAN left them after a search in PBEsol, and corrected for its size", "program": "VASP 6.6.1, with our DFT code for the band gap and the permittivities, and pydefect 0.10.1 for the correction", "known_error": "Hydrogen's levels were 0.13 eV from measured ones on average in eight semiconductors, though in wide gaps it came out deep where a shallow state is also seen."}, "notes": ["Charges from +1 to −1 were calculated, in a supercell of 144 atoms whose images lie 12.8 Å apart. There, at one mean-value k-point, away from Γ, VASP relaxed eleven defect structures with PBEsol, and then, with r²SCAN, the best at each charge that the defect held. A relaxation stops, often at its first step in the second functional, once it is predicted to gain under 4 meV more in the first or 8 meV in the second, and that gain is counted. One that runs out of steps may have up to 50 meV left. The size correction (after Kumagai and Oba) uses a static permittivity of 28 to 48 by axis.", "Only its likeliest places were calculated, so a lower one may have been missed. Only the nearest neighbours are listed, so longer bonds may be left out.", "The remaining notes are on the crystal's structure and ground state.", "In a wide-gap oxide of Ti, V, Nb, Ta, Mo or W, the gap in r²SCAN is typically 0 to 15% below the measured edge of absorption, by our tests."], "caution": "The crystal's structure or ground state is in some doubt; see the notes after the results.", "values": {"host_band_gap_eV": 5.8, "stable_charges": [1, -1], "further_charges_may_be_stable": true, "transition_levels": [{"charges": "+1/-1", "above_valence_band_eV": 4.39, "below_conduction_band_eV": 1.4}]}, "structure": {"cell": {"a": 7.517, "b": 10.39, "c": 12.809}, "sites": [["La", "4a", 0.02, 0.2229, 0.4131], ["La", "4a", 0.0676, 0.0844, 0.9154], ["La", "4a", 0.2367, 0.0476, 0.1739], ["La", "4a", 0.2387, 0.5544, 0.3657], ["W", "4a", 0.0353, 0.3778, 0.1308], ["W", "4a", 0.051, 0.7287, 0.819], ["O", "4a", 0.0011, 0.2928, 0.8162], ["O", "4a", 0.0227, 0.5576, 0.7701], ["O", "4a", 0.0256, 0.2033, 0.081], ["O", "4a", 0.0286, 0.9433, 0.0704], ["O", "4a", 0.0496, 0.5451, 0.2069], ["O", "4a", 0.0986, 0.9474, 0.4814], ["O", "4a", 0.1514, 0.2485, 0.6107], ["O", "4a", 0.1746, 0.6571, 0.9351], ["O", "4a", 0.1747, 0.3042, 0.2485], ["O", "4a", 0.1768, 0.8821, 0.8505], ["O", "4a", 0.1788, 0.8518, 0.2943], ["O", "4a", 0.2509, 0.5897, 0.5556]], "relaxed_in": "r²SCAN", "starting_structure": "a calculated one from the Materials Project"}, "ground_state": {"method": "r²SCAN", "program": "our DFT code", "energy_above_hull_meV_per_atom": 7, "magnetic_order": "none"}, "notes_on_the_results": {"notes": ["VASP then ran DD-RSH-CAM on four of the defect's structures and on the perfect cell, with the atoms held. Those are the states that were stable in r²SCAN or might become so, and the hybrid hasn't tested any other charge. The valence-band top is the perfect cell's highest level, moved by r²SCAN's step from its k-point to the true top, and the gap of 5.8 eV is DD-RSH-CAM's by our DFT code. These values leave out spin–orbit coupling, which narrows the ground state's gap by 0.09 eV. DD-RSH-CAM's share of exact exchange falls from 100% at short range to 21% at long range, which is the inverse of the crystal's electronic permittivity, and is half way between at 0.3 Å. Where a band edge is made of d levels whose shell isn't full, DD-RSH-CAM's gap can be far too wide: by 1 to 3 eV in the monoxides from MnO to NiO (Liu et al., 2020, J. Phys.: Condens. Matter 32, 015502). In our tests it is 0.7 eV too wide in TiO₂, whose shell is empty, and in LiCoO₂, whose cobalt has no moment, it is 6.5 eV where HSE06 gives 4.2.", "As the Fermi level rises through the gap, the defect's charge goes from +1 to −1. (+1/−1) lies 4.39 eV above the valence-band top and 1.40 eV below the conduction-band bottom. It takes more than one electron at once, but there the charge 0 lies 0.04 eV higher, so near that a negative U isn't shown.", "Counting from the valence-band top, the study from r²SCAN's energies, in HSE06's gap of 4.7 eV, has (+1/−1) at 3.55 eV. That puts (+1/−1) 1.19 eV below HSE06's conduction-band bottom.", "At a charge of +1, it has 1 O at 1.01 Å. At a charge of −1, it has 1 W at 1.75 Å.", "The remaining notes are on the crystal's structure and ground state.", "The crystal lies 7 meV per atom above another structure of this formula, one from the Materials Project in space group P2_12_12_1 too but with its atoms arranged differently."]}, "run_times": {"this_property": ["Our DFT code, r²SCAN DFPT permittivity and Born charges with their ground state (72 atoms, 12 k-points, further k-points of its own for the field's response): 7 s on one H100 GPU.", "Our DFT code, RPA@r²SCAN dielectric matrix at one q-point with its ground state (72 atoms, 1 k-point, 4,173 empty bands, 100 eV screening cutoff): 6.9 min on 16 vCPUs (AMD EPYC).", "Our DFT code, DD-RSH-CAM single point (72 atoms, 4 k-points): 4.8 min on 32 vCPUs (AMD EPYC).", "Our DFT code, DD-RSH-CAM's screened stand-in single point with band energies (72 atoms, 4 k-points, bands at 5 k-points): 11 min on 32 vCPUs (AMD EPYC).", "Our DFT code, r²SCAN single point (72 atoms, 12 k-points): 78 s on 4 vCPUs (Intel Xeon Platinum 8259CL).", "Our DFT code, HSE06 single point with band energies (72 atoms, 4 k-points, bands at 5 k-points): 13 min on 32 vCPUs (AMD EPYC).", "Our DFT code, r²SCAN single point with band energies (72 atoms, 24 k-points, bands at 4 k-points): 2.6 min on 4 vCPUs (Intel Xeon 6975P-C).", "Our DFT code, r²SCAN DFPT Γ-point phonons, permittivity and Born charges with their ground state (72 atoms, 12 k-points, further k-points of its own for the field's response): 10 min on 16 vCPUs (AMD EPYC).", "pydefect, finite-size charge corrections, 21 runs: 2 to 5 s each on 4 vCPUs, summing to 57 s.", "Its runs, timed or not, include those on the perfect crystal, and the semilocal search for the defect's structures."]}}